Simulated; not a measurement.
{"material": "amorphous Si₈₀Ca₂₀ oxynitride with 52% N", "nominal_atomic_percent": {"Ca": 8.24, "N": 30.59, "O": 28.24, "Si": 32.94}, "how_its_cells_were_made": "The learned potential PET-MAD-S 1.6 cooled 6 melts of about 98 atoms (starting temperature 3700 to 4200 K) at 82 to 93 K/ps, with its pressure corrected to DFT's, to 45% of their starting temperature, and then to 300 K in a few ps. VASP, in r²SCAN+rVV10 without spin, then relaxed each glass's atoms and volume at 0 K. Springs kept the hot anions from pairing. So fast a quench leaves more disorder than a real glass has, and the composition may really crystallise or unmix.", "cells": 6, "density": {"method": "The volume that VASP's r²SCAN+rVV10 gave after the learned potential's quench.", "known_error": "It was 4% from the measured density (root mean square) in 45 oxide glasses and dense films.", "g_per_cm3": 2.84}, "thermal_conductivity": {"method": "Calculated by the harmonic theory of Allen and Feldman, in r²SCAN+rVV10 without spin, by our plane-wave PAW DFT code. That relaxed each cell's atoms again at its volume, to 0.003 eV/Å, and found its force constants by perturbation theory, at 500 eV and Γ. They were interpolated to 4×4×4 wavevectors, with the long-ranged forces of the Born charges. A mode's diffusivity sums its couplings to the others by the heat flux, and we gave that sum's delta function a Gaussian's standard deviation of 1.5 to 1.6 meV, which is four spacings of the lower half of the modes. The modes have Bose–Einstein statistics, and the structure is frozen at every temperature. Anharmonicity, the long free paths of sound waves, any electrons' heat and a film's interfaces are left out.", "known_error": "It usually reads low, and it failed its check on films. For about 55 bulk oxide glasses at room temperature, it gave a median 0.8 of the measured value, and 0.65 to 1.1 for eight in ten. About a quarter of those were measured as diffusivities, which we multiplied by our own heat capacities. For 19 oxide and nitride films the median was 0.8 too, but that range was 0.5 to 1.6, and it predicted the changes between one laboratory's films no better than assuming none. In–Zn and In–Ga–Zn oxides read 0.45 to 0.75, and no oxide of Hf or Zr could be checked. Other temperatures are nearly unchecked, and the cold values can be much lower still, as Si₃N₄'s was at 100 K.", "numerical_tests": "In tests on three to fourteen oxide cells each, other k-points, a higher cutoff or HSE06 moved the value at 300 K by under 2%. Twice the atoms moved Al₂O₃'s by 2%, and SiO₂'s by −1 ± 8%. VASP's force constants, with our own sum, agreed within 3% in two cells.", "at_300_k_w_per_m_k": 1.02, "its_standard_error_over_the_cells": 0.04, "by_cell_at_300_k_w_per_m_k": {"1": 0.855, "2": 1.1, "3": 1.05, "4": 1.02, "5": 0.985, "6": 1.1}, "thermal_diffusivity_at_300_k_mm2_per_s": 0.508, "by_temperature_w_per_m_k": {"100 K": 0.433, "150 K": 0.651, "200 K": 0.811, "250 K": 0.93, "300 K": 1.02, "400 K": 1.14, "500 K": 1.21, "600 K": 1.26}}, "minimum_thermal_conductivity": {"method": "Cahill and Pohl's formula, for comparison, with the speeds of sound from Voigt's averages of VASP's r²SCAN+rVV10 elastic constants. For those a learned potential proposed how the ions follow a strain.", "known_error": "For about 75 oxides and nitrides, the value at 300 K was a median 1.0 times the measured one, and 0.7 to 1.6 for eight in ten. Such cells' Young's moduli average about a fifth under the measured ones, so the speeds are probably a tenth low.", "longitudinal_and_transverse_speeds_km_per_s": [7.73, 4.4], "at_300_k_w_per_m_k": 1.3, "at_high_temperature_w_per_m_k": 1.7}, "thermodynamics": {"method": "Our harmonic sums over the same r²SCAN+rVV10 modes of our DFT code, at constant volume.", "known_error": "They weren't checked against measurements. They leave out anharmonicity, expansion, the glass transition and the configurational entropy.", "heat_capacity_j_per_g_k": {"100 K": 0.224, "150 K": 0.374, "200 K": 0.503, "250 K": 0.613, "300 K": 0.705, "400 K": 0.84, "500 K": 0.93, "600 K": 0.989}, "vibrational_entropy_at_300_k_j_per_k_and_mole_of_atoms": 13.1, "zero_point_energy_mev_per_atom": 101.0}, "vibrations": {"method": "Our sums over the same harmonic r²SCAN+rVV10 modes and Allen–Feldman diffusivities of our DFT code, with the cells pooled. A participation ratio is 1 where all atoms share a mode's energy equally.", "known_error": "They weren't checked against measurements. In four cells of various glasses, VASP's wavenumbers agreed within about 5 cm⁻¹ (root mean square). So small a cell describes the lowest band poorly, and overstates a localised mode's participation ratio.", "columns": ["per cent of the modes", "their mean diffusivity in mm²/s", "per cent of the conductivity at 300 K", "their mean participation ratio at Γ", "per cent of the infrared intensity at Γ, by the Born charges of every cell"], "by_wavenumber_per_cm": {"0 to 100": [3.3, 1.037, 11.2, 0.2, 0.4], "100 to 200": [11.7, 0.663, 24.1, 0.31, 2.0], "200 to 300": [12.9, 0.59, 22.1, 0.44, 2.6], "300 to 400": [13.1, 0.533, 18.1, 0.47, 4.1], "400 to 500": [11.9, 0.42, 11.3, 0.45, 7.7], "500 to 600": [7.6, 0.313, 4.5, 0.38, 6.4], "600 to 700": [6.7, 0.27, 2.8, 0.31, 5.4], "700 to 800": [7.7, 0.237, 2.2, 0.29, 10.6], "800 to 900": [7.5, 0.196, 1.4, 0.22, 19.6], "900 to 1000": [6.6, 0.202, 1.0, 0.17, 18.9], "1000 to 1100": [6.4, 0.25, 0.9, 0.17, 14.0], "1100 to 1200": [3.5, 0.205, 0.3, 0.08, 6.2], "1200 to 1300": [0.9, 0.094, 0.0, 0.03, 1.9], "1300 to 1400": [0.2, 0.043, 0.0, 0.02, 0.4]}}, "dielectric_response": {"method": "Perturbation theory in r²SCAN+rVV10 by our DFT code, on a shifted 2×2×2 mesh, with the ions' part from the harmonic modes at Γ. One soft mode can dominate that part in a cell, so these are medians over every cell.", "known_error": "These weren't themselves checked against measurements. In 356 oxide cells both constants were a median 2% above those of a method in VASP, whose static constant erred by about 25% against measured oxides. That one was 1.6 to 1.8 times too high for five of nine films with much La or Zr, and only 0.4 to 0.6 of the four highest measured constants, those of Nb₂O₅, SrTa₂O₆, LaLuO₃ and a bismuth borate.", "electronic_dielectric_constant": 3.32, "static_dielectric_constant": 8.79, "mean_born_charges_e": {"Ca": 2.43, "N": -2.27, "O": -1.93, "Si": 3.15}}, "run_times": ["r²SCAN+rVV10 relaxation, perturbation theory with a field and Allen–Feldman sums in our DFT code, 6 runs (97 to 100 atoms): 360 to 429 s each on 16 vCPUs (AMD EPYC)."]}